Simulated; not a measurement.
{"material": "amorphous Sn₈Se₉₂", "nominal_atomic_percent": {"Se": 92.0, "Sn": 8.0}, "how_its_cells_were_made": "A learned potential (a NEP) cooled 6 melts of about 100 atoms (starting temperature 1200 K) at 0.7 K/ps, under 0.3 GPa, and another, PET-MAD, annealed them. VASP, in r²SCAN+rVV10 without spin, then relaxed each glass's atoms and volume at 0 K. The melts were cooled under a load, which was chosen to bring six trial glasses near their measured densities. So fast a quench leaves more disorder than a real glass has, and the composition may really crystallise or unmix.", "cell": "Number 2 of 6. One cell's values scatter about the glass's.", "atoms_in_the_cell": {"Se": 92, "Sn": 8}, "structure": {"method": "A learned potential's quench, last relaxed in r²SCAN+rVV10 by our DFT code.", "cubic_cell_side_angstrom": 14.693, "positions_angstrom": {"Se": [[4.08, 10.5, 11.75], [1.59, 8.52, 4.17], [0.07, 10.27, 8.82], [0.43, 4.41, 4.39], [1.76, 5.65, 1.65], [1.67, 7.38, 10.64], [4.0, 6.3, 6.2], [7.5, 3.21, 13.19], [12.06, 9.73, 13.86], [4.56, 8.51, 6.54], [4.79, 0.94, 5.09], [5.02, 5.84, 11.83], [12.1, 10.84, 5.65], [6.99, 11.99, 9.09], [2.26, 8.66, 14.21], [6.9, 7.52, 9.04], [4.74, 11.77, 8.4], [8.42, 14.09, 13.94], [11.13, 2.84, 2.58], [7.57, 1.7, 8.63], [4.13, 3.12, 7.94], [2.98, 4.85, 14.5], [11.05, 6.46, 10.51], [5.44, 7.27, 2.23], [1.19, 14.44, 9.86], [2.64, 3.09, 9.73], [8.49, 1.54, 4.67], [3.89, 10.69, 2.32], [7.18, 8.66, 5.01], [4.06, 3.44, 3.45], [14.43, 8.0, 11.87], [0.45, 7.09, 13.95], [9.49, 4.94, 9.63], [9.08, 8.62, 1.71], [5.05, 6.14, 9.51], [0.69, 11.24, 12.11], [9.47, 8.74, 4.01], [13.81, 6.33, 3.86], [6.85, 13.58, 10.9], [5.42, 3.55, 12.16], [11.1, 2.76, 11.8], [9.86, 7.87, 11.94], [9.52, 9.82, 10.64], [5.57, 12.73, 14.38], [13.62, 3.01, 14.38], [5.65, 13.58, 5.99], [7.2, 4.2, 0.61], [5.22, 14.24, 1.48], [12.35, 4.38, 12.95], [11.69, 10.33, 9.9], [10.0, 13.33, 7.29], [12.46, 2.2, 9.93], [12.89, 11.65, 2.3], [6.57, 8.9, 14.08], [14.28, 12.34, 7.82], [8.46, 6.17, 7.91], [12.42, 9.63, 3.71], [9.48, 12.04, 14.43], [14.06, 0.57, 2.99], [12.08, 13.83, 12.41], [1.27, 13.13, 0.59], [10.64, 5.12, 2.2], [6.78, 11.91, 3.09], [8.89, 12.96, 3.55], [1.61, 13.16, 6.93], [0.91, 7.15, 7.1], [11.51, 14.14, 5.56], [8.47, 0.71, 1.16], [12.76, 6.03, 1.78], [11.53, 1.74, 5.9], [7.98, 9.87, 6.86], [7.88, 5.12, 4.22], [4.09, 9.79, 9.52], [8.56, 0.32, 10.26], [3.01, 1.64, 6.42], [2.93, 1.01, 10.81], [1.29, 13.37, 12.94], [8.2, 3.59, 5.94], [13.81, 10.31, 0.64], [0.63, 2.23, 12.95], [3.62, 11.37, 0.04], [13.81, 1.72, 6.72], [13.81, 8.59, 7.42], [1.7, 12.67, 4.63], [13.74, 14.06, 0.92], [10.71, 1.54, 0.7], [1.56, 0.09, 3.59], [3.9, 1.12, 0.26], [14.3, 3.97, 6.58], [3.2, 9.91, 5.06], [0.91, 5.84, 9.09], [6.43, 10.23, 12.18]], "Sn": [[7.84, 0.05, 6.64], [4.76, 3.41, 0.98], [2.96, 8.06, 1.95], [7.61, 10.71, 0.95], [9.56, 11.22, 5.32], [5.34, 5.56, 4.09], [13.95, 0.65, 11.4], [12.8, 11.39, 12.01]]}}, "density": {"method": "The volume that VASP's r²SCAN+rVV10 gave after the learned potential's quench.", "known_error": "It was about 4% under the measured density in 32 chalcogenide glasses and films.", "g_per_cm3": 4.3}, "thermal_conductivity": {"method": "Calculated by the harmonic theory of Allen and Feldman, in r²SCAN+rVV10 without spin, by our plane-wave PAW DFT code. That relaxed the cell's atoms again at its volume, to 0.003 eV/Å, and found its force constants by perturbation theory, at 300 eV and Γ. They were interpolated to 4×4×4 wavevectors, with the long-ranged forces of the Born charges. A mode's diffusivity sums its couplings to the others by the heat flux, and we gave that sum's delta function a Gaussian's standard deviation of 0.34 meV, which is four spacings of the lower half of the modes. The modes have Bose–Einstein statistics, and the structure is frozen at every temperature. Anharmonicity, the long free paths of sound waves, any electrons' heat and a film's interfaces are left out.", "known_error": "It usually reads low, and it failed its check on changes. For about 35 chalcogenide glasses and films at room temperature, it gave a median of about 0.75 of the measured value, and 0.6 to 1.15 for eight in ten. Most bulk selenides read about 0.7, as did Ge₂Sb₂Te₅, the best-measured film, while one laboratory's films and two Te-rich glasses mostly read high. It followed the changes among bulk Ge–Ga–Se glasses, but among like tellurides it did worse than assuming none. Other temperatures are unchecked, and many such glasses soften or crystallise below 600 K.", "cautions": ["Some of these results are doubtful; see the notes after them."], "at_300_k_w_per_m_k": 0.125, "along_x_y_and_z_at_300_k_w_per_m_k": [0.101, 0.128, 0.147], "by_temperature_w_per_m_k": {"100 K": 0.117, "150 K": 0.122, "200 K": 0.124, "250 K": 0.125, "300 K": 0.125, "400 K": 0.126, "500 K": 0.126, "600 K": 0.127}, "notes_on_the_results": {"cautions": ["In this cell, some interpolated modes away from Γ are imaginary, and are left out."]}}, "dielectric_response": {"method": "Perturbation theory in r²SCAN+rVV10 by our DFT code, on one shifted k-point, with the ions' part from the harmonic modes at Γ. One soft mode can dominate that part in a cell.", "known_error": "These weren't checked against measurements, and defect levels in a quenched cell's gap can inflate them. In 99 chalcogenide cells the electronic constant was a median 6% above that of a method in VASP, and the static one 9%.", "electronic_dielectric_constant": 7.65, "static_dielectric_constant": 10.9, "mean_born_charges_e": {"Se": -0.25, "Sn": 2.9}}, "run_times": ["r²SCAN+rVV10 relaxation, perturbation theory with a field and Allen–Feldman sums in our DFT code (100 atoms): 1,364 s on 16 vCPUs (AMD EPYC)."]}